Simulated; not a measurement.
{"formula": "RbCr(CO3)2", "space_group": "R-3", "property": "Bader charges", "method": {"name": "r²SCAN+U (U = 1 eV on Cr), with Bader's analysis of the density", "program": "our DFT code", "known_error": "In our tests on over 100 crystals, our DFT code's and VASP's mean charges of an element differed by 0.01 e in the median, and by about 0.3 e at most, in perchlorates, where our DFT code's match a calculation with all the electrons."}, "notes": ["A Bader charge is not an oxidation state: in a salt it's usually smaller, and in an alloy it also counts how the atoms share the space.", "Our own script averages the atoms' charges, and gives any maximum of the density on a bond between two like atoms of a non-metal or metalloid to those atoms.", "The remaining notes are on the crystal's structure and ground state.", "In our tests on oxides, the gap in r²SCAN with a U missed measured ones by 0.5 eV on average, and was about as often too wide as too narrow.", "r²SCAN+U can choose the wrong magnetic order, or give one to a crystal that really has none."], "caution": "The crystal's structure or ground state is in some doubt; see the notes after the results.", "structure": {"cell": {"a": 4.795, "c": 19.295}, "sites": [["Rb", "3a", 0, 0, 0], ["Cr", "3b", 0, 0, 0.5], ["C", "6c", 0, 0, 0.2233], ["O", "18f", 0.0441, 0.4276, 0.8922]], "relaxed_in": "r²SCAN+U (U = 1 eV on Cr)", "starting_structure": "a calculated one from the Alexandria database"}, "values": {"mean_charges_e": {"Rb": 0.9, "Cr": 1.98, "C": 2.38, "O": -1.27}, "mean_basin_volumes_Å3": {"Rb": 26.1, "Cr": 7.8, "C": 3.1, "O": 14.2}}, "ground_state": {"method": "r²SCAN+U", "program": "our DFT code", "energy_above_hull_meV_per_atom": 0, "magnetic_order": "ferromagnetic", "kind_of_order_is_decided_in_this_method": false}, "notes_on_the_results": {"notes": ["The basins leave out 2% of the cell, where the density is under 0.001 electrons per bohr³.", "The remaining notes are on the crystal's structure and ground state.", "The magnetic order is undecided, since the lowest states are too close to rank with confidence."]}, "run_times": {"this_property": ["Our DFT code, r²SCAN+U single point with Bader charges (10 atoms, 338 k-points, spin-polarised): 20 s on 16 vCPUs (Intel Xeon)."]}}